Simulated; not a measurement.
{"formula": "Mg3(AsO4)2·8H2O", "space_group": "C2/m", "property": "electric field gradients and quadrupole couplings", "method": {"name": "r²SCAN+rVV10", "program": "dft", "known_error": "In our tests on 74 crystals, 83 quadrupole couplings of various elements lay typically 10% from the measured ones, and within 25% four times in five, though small ones can be far off."}, "notes": ["The gradients are for atoms at rest. Vzz is the tensor's principal value of largest size. A coupling is the size of eQVzz/h, for the isotope's tabulated quadrupole moment Q (Stone, IAEA, INDC(NDS)-0833, 2021). A site's number counts its element's sites in the structure's order.", "Our tests had no ²H. Where water or a CH₃, NH₃ or NH₄ group turns, a measured coupling is an average, and can be far smaller.", "The remaining notes are on the crystal's structure and ground state.", "The gap in r²SCAN+rVV10 is typically 20 to 30% too narrow, by our tests."], "caution": "Some of these results are doubtful; see the notes after them.", "values": {"sites": {"Mg1": {"Vzz_1e21_V_per_m2": -1.29, "asymmetry": 0.06, "isotope": "25Mg", "quadrupole_coupling_size_MHz": 6.19, "highest_NQR_line_MHz": 1.85}, "Mg2": {"Vzz_1e21_V_per_m2": 0.26, "asymmetry": 0.76, "isotope": "25Mg", "quadrupole_coupling_size_MHz": 1.23, "highest_NQR_line_MHz": 0.339}, "H1": {"Vzz_1e21_V_per_m2": 3.58, "asymmetry": 0.12, "isotope": "2H", "quadrupole_coupling_size_MHz": 0.247, "highest_NQR_line_MHz": 0.193}, "H2": {"Vzz_1e21_V_per_m2": 3.3, "asymmetry": 0.15, "isotope": "2H", "quadrupole_coupling_size_MHz": 0.228, "highest_NQR_line_MHz": 0.18}, "H3": {"Vzz_1e21_V_per_m2": 2.9, "asymmetry": 0.12, "isotope": "2H", "quadrupole_coupling_size_MHz": 0.2, "highest_NQR_line_MHz": 0.156}, "H4": {"Vzz_1e21_V_per_m2": 2.93, "asymmetry": 0.11, "isotope": "2H", "quadrupole_coupling_size_MHz": 0.202, "highest_NQR_line_MHz": 0.157}, "As": {"Vzz_1e21_V_per_m2": 3.1, "asymmetry": 0.8, "Vzz_axis": "along a (towards a neighbouring O)", "isotope": "75As", "quadrupole_coupling_size_MHz": 23.3, "highest_NQR_line_MHz": 12.8}, "O1": {"Vzz_1e21_V_per_m2": 11.4, "asymmetry": 0.14, "isotope": "17O", "quadrupole_coupling_size_MHz": 7.07, "highest_NQR_line_MHz": 2.11}, "O2": {"Vzz_1e21_V_per_m2": 12.7, "asymmetry": 0.17, "isotope": "17O", "quadrupole_coupling_size_MHz": 7.87, "highest_NQR_line_MHz": 2.35}, "O3": {"Vzz_1e21_V_per_m2": -13.6, "asymmetry": 0.82, "isotope": "17O", "quadrupole_coupling_size_MHz": 8.4, "highest_NQR_line_MHz": 2.29}, "O4": {"Vzz_1e21_V_per_m2": -11.5, "asymmetry": 0.82, "isotope": "17O", "quadrupole_coupling_size_MHz": 7.11, "highest_NQR_line_MHz": 1.94}, "O5": {"Vzz_1e21_V_per_m2": 13.1, "asymmetry": 0.02, "isotope": "17O", "quadrupole_coupling_size_MHz": 8.14, "highest_NQR_line_MHz": 2.44}}}, "structure": {"cell": {"a": 10.208, "b": 13.061, "c": 4.712, "beta": 105.15}, "sites": [["Mg", "2a", 0, 0, 0], ["Mg", "4g", 0, 0.3831, 0], ["H", "8j", 0.0364, 0.2127, 0.2832], ["H", "8j", 0.1257, 0.2966, 0.489], ["H", "8j", 0.1228, 0.0817, 0.6418], ["H", "8j", 0.1872, 0.1308, 0.9525], ["As", "4i", 0.3158, 0, 0.3758], ["O", "4i", 0.149, 0, 0.3802], ["O", "4i", 0.4079, 0, 0.7285], ["O", "8j", 0.0976, 0.2704, 0.2863], ["O", "8j", 0.0987, 0.1142, 0.812], ["O", "8j", 0.1577, 0.3902, 0.7909]], "relaxed_in": "r²SCAN+rVV10", "starting_structure": "a guess, made by putting other elements into another crystal's structure, and relaxing or resizing it with learned potentials"}, "ground_state": {"method": "r²SCAN+rVV10", "program": "dft", "energy_above_hull_meV_per_atom": 0, "magnetic_order": "none"}, "notes_on_the_results": {"notes": ["By Löwdin's projections, As's p orbital along the axis of Vzz holds 0.68 electrons, and the two across it 0.67 each on average. These counts move charge from anions to cations, so they compare only between sites with like neighbours, and to about 0.03 electron. In our tests an imbalance of under 0.2 electron followed the gradient poorly.", "Where the asymmetry is near 1, Vzz's sign and axis say little."]}, "run_times": {"this_property": ["r²SCAN+rVV10 single point with electric field gradients (37 atoms, 144 k-points): 17 s on 16 vCPUs (Intel Xeon).", "r²SCAN+rVV10 single point (37 atoms, 144 k-points): 23 s on 16 vCPUs (Intel Xeon).", "Together these used 11 vCPU-minutes."]}}